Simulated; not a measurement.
{"formula": "NaCd2ScF8", "space_group": "Cmmm", "property": "refractive index and optical absorption", "method": {"name": "r²SCAN by independent particles, moved to HSE06's gap, without excitons, local fields, phonons or spin–orbit coupling", "program": "dft", "known_error": "In our tests on 54 crystals with direct gaps over 1.2 eV, it missed the refractive index measured below the gap by 3% on average, while Abbe numbers were about a quarter too high, and absorption near the edge was often only half the measured."}, "notes": ["The onsets rest on HSE06's gap, which is too narrow in such halides, and leave out excitons, which lower a real edge and so take back part of that error. In our tests on five, that gap lay from 1.5 eV under the measured edge of absorption to 0.3 above it.", "The remaining notes are on the crystal's structure and ground state.", "The gap of a halide in r²SCAN is typically 25 to 35% too narrow, by our tests."], "structure": {"cell": {"a": 7.086, "b": 7.132, "c": 6.897}, "sites": [["Na", "2a", 0, 0, 0], ["Cd", "4l", 0, 0.5, 0.2463], ["Sc", "2d", 0, 0, 0.5], ["F", "4g", 0.3057, 0, 0], ["F", "4h", 0.2904, 0, 0.5], ["F", "8n", 0, 0.1898, 0.2848]], "relaxed_in": "r²SCAN", "starting_structure": "a calculated one from the Alexandria database"}, "values": {"refractive_index_at_long_wavelengths": 1.48, "electronic_permittivity": 2.18, "refractive_index_at_589_nm": 1.49, "refractive_index_at_589_nm_by_polarisation": {"along a": 1.47, "along b": 1.48, "along c": 1.51}, "birefringence_at_long_wavelengths": 0.035, "birefringence_at_589_nm": 0.036, "abbe_number": 72, "onset_of_direct_absorption_at_1_per_μm_eV": 7.07, "onset_above_band_gap_eV": 0.47, "onset_of_direct_absorption_at_10_per_μm_eV": 7.96, "direct_absorption_at_589_nm_per_μm": 0, "efficiency_of_an_ideal_solar_cell_0.5_μm_thick_by_direct_absorption_percent": 0.0}, "ground_state": {"method": "r²SCAN", "program": "dft", "energy_above_hull_meV_per_atom": 37, "magnetic_order": "none"}, "notes_on_the_results": {"notes": ["Every transition is moved up by 1.41 eV, which makes the least direct gap 6.63 eV, as in HSE06. The band gap in HSE06 is 6.60 eV, and without phonons nothing is absorbed between the two.", "The transition across r²SCAN's least direct gap, at Γ, is forbidden or nearly so: its Kane energy 2|p|²/m is under 0.01 eV. The first transition at that point whose mean Kane energy is 1 eV or more lies 1.11 eV higher.", "Direct absorption that is under 1 per μm, but can still matter in a thick piece, begins at the least direct gap of 6.63 eV.", "Some polarisation reaches 1 per μm at 6.89 eV, and at 7.25 eV all of them do, a spread of 0.36 eV. By axis, it is first reached at 6.89 eV along a, 7.09 eV along b and 7.25 eV along c.", "Up to 14 eV, the mean ε₂, smoothed by 0.1 eV, has peaks of 2.6 at 9.7 eV, 1.8 at 11.1 eV and 1.8 at 12.5 eV."]}, "run_times": {"this_property": ["HSE06 single point with band energies (12 atoms, 32 k-points, bands at 1 k-point): 14 s on 16 vCPUs (Intel Xeon).", "r²SCAN single point with independent-particle optics (12 atoms, 96 k-points, 48-point k-mesh for the optics, 101 bands, k·p interpolation between the k-points): 52 s on 4 vCPUs (Intel Xeon).", "r²SCAN single point with independent-particle optics (12 atoms, 96 k-points, 1 k-point for the optics, 29 empty bands): 9 s on 4 vCPUs (AMD EPYC).", "Together these used 7.8 vCPU-minutes."]}}